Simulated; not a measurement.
{"film": "amorphous In–Ga–Zn oxide (In:Ga:Zn = 1:3:2)", "defect": "one added H", "method": "Plane-wave PAW DFT in VASP 6.6.1, with the potentials In_d, Ga_d_GW, Zn, O and H, at 450 eV, in a periodic amorphous cell of about 72 metal atoms, made self-consistent at the one k-point (¼, ¼, ¼). Each run begins with a rough one in PBEsol, which in a charged cell gives a BRMIX warning, as it starts from neutral atoms. Every run is a single point at a structure that r²SCAN relaxed in our DFT code, in a cell that a learned potential had quenched. A defect's structure is a minimum from a search about one site. It needn't be the lowest there, nor its charge the stable one. The cell has one defect for about 100 O, and a uniform background cancels any charge. Its O are matched to the perfect film's by the least movement, which also names any vacant site, and a distance from the defect is from the nearest of that site and its H. r²SCAN and LAK are meta-GGAs, and HSE06 is a screened hybrid. A hyperfine coupling, as ESR or ENDOR sees it, is between the cell's one unpaired electron and a nucleus, with the atoms at rest, scalar relativity and no spin–orbit coupling. It has an isotropic (Fermi contact) part and a dipolar one, and its principal values include both. The core's polarisation is included for O, and left out for the metals. The nuclear g-factors are 5.586 for ¹H, −0.758 for ¹⁷O, 1.231 for ¹¹⁵In, 1.344 for ⁶⁹Ga and 0.350 for ⁶⁷Zn, from PySCF's table. An atom's spin is that within its own sphere, so the atoms' spins add up to less than one, and H's small sphere holds only about 37% of a neutral H atom's. The spread is the share of the atoms over which the spin lies, by the participation ratio of their spins' sizes. The pattern's standard deviation is that in field of all the ESR lines together, resolved splittings included, from the couplings of all the cell's In, Ga and H, taken as those isotopes, over all directions, at a g of 2 and in a much greater field. It isn't one line's width, and where one nucleus gives most of it, ESR may see separate lines. In, Ga and Zn count as bonded to O within 2.65, 2.35 and 2.5 Å, and to H within 2.45, 2.2 and 2.25, and H to O within 1.3.", "film's_making": "The film is modelled by 8 cubic, periodic and stoichiometric cells of 168 atoms, with no surface and no hydrogen of their own. A learned potential cooled each from a melt, at 10 K/ps from 1,900 to 700 K, at no pressure. r²SCAN relaxed the cells to zero pressure, though a cube keeps a shear stress of about 1 GPa, and aged them: it put a vacancy (neutral, and +2) or a proton at each O, or a hydride beside each metal atom, relaxed, undid that and relaxed again, and kept any form that was over 0.04 eV lower with no O–O or metal–metal bond. A wider search can still find lower ones. A sputtered or ALD film isn't made so, and its structure may differ.", "known_errors": "Such a form is almost never the stable one, and many sites have none. Of about 2,100, 99% lay over the mean of the two neighbouring charges in HSE06, and a neutral H atom by 1.7 to 3.2 eV. In eight small radicals in r²SCAN, each element's largest principal values were on average within 3% of those of PySCF with all electrons. In another, whose spin lies in a p orbital of O, r²SCAN's isotropic part there was 50% too large, and HSE06's 4%. At a Zn with spin in its d shell, the core's term that is left out can exceed the isotropic coupling. In six defects' cells in r²SCAN, four k-points moved the largest isotropic coupling by at most 3%, though in three the gap closed, so a larger cell, which wasn't tried, might not hold the electron so. LAK's and HSE06's values are at r²SCAN's structure, and would differ at their own. No second code has repeated a film.", "lab_check": "Against the largest principal values at ten nuclei, of interstitial Zn in ZnSe, H in CaF₂, muonium in MgO and the radicals ZnH, GaO and InO, HSE06's median miss was 5%, with eight within 30%, which passes our bars of 15% and three quarters. r²SCAN's was 5%, and LAK's 6%. But the only Ga and In among them, in GaO and InO, were 46 and 68% too small in HSE06, 30 and 44% in r²SCAN, and 10 and 12% in LAK. We found no measured coupling of a vacancy, or in a film.", "series": "Hyperfine couplings: added H atoms in amorphous In–Ga–Zn oxide (In:Ga:Zn = 1:3:2)", "cell": {"name": "cell 7, site 155", "atoms_with_no_defect": "In12 Ga36 Zn24 O96", "side_Å": 12.93, "film's_density_g/cm³": 5.48}, "charge": "0", "hydrogen_is": "H on metal", "electrons": "one fewer than O²⁻, OH⁻, H⁻ and H₂ need, as with a neutral H atom or a hole on O", "energy_over_the_mean_of_the_two_neighbouring_charges'_forms_(at_−1,_the_one_that_was_searched_as_H⁻_on_metal)_in_HSE06_in_dft,_which_is_positive_if_this_form_is_never_the_stable_one_eV": 1.89, "spin's_spread": {"r²SCAN": 0.021, "LAK": 0.022, "HSE06": 0.018}, "atom_with_the_most_spin_in_its_sphere": {"r²SCAN": "H 168", "LAK": "H 168", "HSE06": "H 168"}, "nuclei,_which_are_any_H_and_the_atoms_with_the_most_spin_or_contact_density": [{"nucleus": "¹H of atom 168", "neighbours_(and_how_many_O_each_metal_has)": "In at 2.25 Å (4 O); nearest O at 2.32 and 2.63 Å", "spin_in_s,_p_and_d": {"r²SCAN": "0.321 0.001 0.000", "LAK": "0.324 0.001 0.000", "HSE06": "0.332 0.001 0.000"}, "isotropic_coupling_MHz": {"r²SCAN": 1226, "LAK": 1230, "HSE06": 1254}, "principal_values_MHz": {"r²SCAN": [1224, 1225, 1228], "LAK": [1229, 1229, 1233], "HSE06": [1252, 1253, 1256]}}, {"nucleus": "¹⁷O of atom 164", "neighbours_(and_how_many_O_each_metal_has)": "Ga at 1.85 Å (4 O), Ga at 1.88 Å (5 O), In at 2.18 Å (5 O)", "from_the_defect_Å": 2.32, "in_the_perfect_film": "Ga at 1.84 Å (4 O), Ga at 1.88 Å (5 O), In at 2.17 Å (5 O)", "moved_from_there_Å": 0.02, "spin_in_s,_p_and_d": {"r²SCAN": "0.004 0.069 0.000", "LAK": "0.004 0.078 0.000", "HSE06": "0.003 0.060 0.000"}, "isotropic_coupling_MHz": {"r²SCAN": -27.6, "HSE06": -24.9}, "principal_values_MHz": {"r²SCAN": [-13.6, -14.1, -55.3], "LAK": [-17.9, -18.5, -62.6], "HSE06": [-12.4, -12.9, -49.4]}}, {"nucleus": "¹⁷O of atom 154", "neighbours_(and_how_many_O_each_metal_has)": "Zn at 1.93 Å (4 O), Zn at 2.05 Å (4 O), In at 2.07 Å (4 O), Zn at 2.39 Å (5 O)", "from_the_defect_Å": 2.74, "in_the_perfect_film": "Zn at 1.92 Å (4 O), Zn at 2.03 Å (4 O), In at 2.05 Å (4 O)", "moved_from_there_Å": 0.07, "spin_in_s,_p_and_d": {"r²SCAN": "0.001 0.065 0.000", "LAK": "0.001 0.066 0.000", "HSE06": "0.001 0.062 0.000"}, "isotropic_coupling_MHz": {"r²SCAN": -6.9, "HSE06": -6.3}, "principal_values_MHz": {"r²SCAN": [5.7, 5.8, -32.0], "LAK": [1.4, 1.5, -34.6], "HSE06": [5.7, 5.8, -30.3]}}, {"nucleus": "¹¹⁵In of atom 11", "neighbours": "O at 2.02, 2.05, 2.07 and 2.08 Å; H at 2.25 Å; nearest metal Zn at 2.88 Å", "from_the_defect_Å": 2.25, "in_the_perfect_film": "O at 2.02, 2.04, 2.05 and 2.08 Å; nearest metal Zn at 2.87 Å", "moved_from_there_Å": 0.1, "spin_in_s,_p_and_d": {"r²SCAN": "-0.013 -0.007 0.015", "LAK": "-0.013 -0.010 0.014", "HSE06": "-0.012 -0.006 0.014"}, "isotropic_coupling_MHz": {"r²SCAN": -361, "LAK": -350, "HSE06": -333}, "principal_values_MHz": {"r²SCAN": [-346, -368, -369], "LAK": [-335, -357, -358], "HSE06": [-314, -343, -343]}}, {"nucleus": "⁶⁹Ga of atom 20", "neighbours": "O at 1.84, 1.85, 1.87 and 1.88 Å; nearest metal In at 3.00 Å", "from_the_defect_Å": 2.71, "in_the_perfect_film": "O at 1.84, 1.84, 1.86 and 1.88 Å; nearest metal In at 3.00 Å", "moved_from_there_Å": 0.02, "spin_in_s,_p_and_d": {"r²SCAN": "-0.001 -0.003 0.000", "LAK": "-0.001 -0.003 -0.001", "HSE06": "-0.001 -0.002 0.000"}, "isotropic_coupling_MHz": {"r²SCAN": -21.8, "LAK": -22.6, "HSE06": -19.8}, "principal_values_MHz": {"r²SCAN": [-21.2, -21.8, -22.4], "LAK": [-21.8, -22.4, -23.6], "HSE06": [-19.3, -19.9, -20.3]}}, {"nucleus": "¹¹⁵In of atom 7", "neighbours": "O at 2.08, 2.13, 2.18, 2.20 and 2.22 Å; nearest metal Zn at 3.04 Å", "from_the_defect_Å": 3.1, "in_the_perfect_film": "O at 2.08, 2.13, 2.17, 2.21 and 2.21 Å; nearest metal Ga at 3.04 Å", "moved_from_there_Å": 0.03, "spin_in_s,_p_and_d": {"r²SCAN": "-0.001 -0.001 0.000", "LAK": "-0.001 -0.001 0.000", "HSE06": "-0.001 -0.001 0.000"}, "isotropic_coupling_MHz": {"r²SCAN": -22.9, "LAK": -24.9, "HSE06": -20.9}, "principal_values_MHz": {"r²SCAN": [-22.5, -22.8, -23.5], "LAK": [-24.2, -24.5, -25.9], "HSE06": [-20.4, -20.8, -21.3]}}, {"nucleus": "⁶⁷Zn of atom 65", "neighbours": "O at 1.92, 1.93, 1.96 and 2.08 Å; nearest metal Zn at 2.78 Å", "from_the_defect_Å": 3.02, "in_the_perfect_film": "O at 1.92, 1.92, 1.96 and 2.07 Å; nearest metal Zn at 2.79 Å", "moved_from_there_Å": 0.04, "spin_in_s,_p_and_d": {"r²SCAN": "-0.001 -0.001 0.000", "LAK": "-0.001 -0.001 0.000", "HSE06": "-0.001 -0.001 0.000"}, "isotropic_coupling_MHz": {"r²SCAN": -4.8, "LAK": -5.2, "HSE06": -4.3}, "principal_values_MHz": {"r²SCAN": [-4.5, -4.8, -5.0], "LAK": [-5.0, -5.3, -5.4], "HSE06": [-4.1, -4.3, -4.4]}}], "ESR_pattern's_standard_deviation_mT": {"whole": {"r²SCAN": 43.1, "LAK": 42.2, "HSE06": 41.0}, "without_the_nucleus_that_adds_most": {"r²SCAN": 22.1, "LAK": 22.2, "HSE06": 22.5}}, "run_times": ["r²SCAN single point with spin, and hyperfine couplings, in VASP (169 atoms): 2,900 s on 16 vCPUs (AMD EPYC).", "LAK single point with spin, and hyperfine couplings, in VASP (169 atoms): 2,071 s on 16 vCPUs (AMD EPYC).", "HSE06 single point with spin, and hyperfine couplings, in VASP (169 atoms): 3,711 s on 32 vCPUs (Intel Xeon)."]}